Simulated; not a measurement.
{"formula": "Na2In2GeSe6", "space_group": "Cc", "property": "the gap in a hybrid made for molecules, with unscreened exchange at long range", "method": {"name": "a long-range corrected hybrid, starting from the crystal as relaxed in r²SCAN+rVV10", "program": "dft", "settings": {"hybrid": "CAM-B3LYP"}, "run_in": "CAM-B3LYP", "as_run": ["The DFT code calculated the crystal as relaxed in r²SCAN+rVV10, with no atom moved, in CAM-B3LYP, which has 19% exact exchange at short range and 65% at long range, with parameters fitted to molecules."], "in_general": "CAM-B3LYP (Yanai et al., 2004) and LC-ωPBE (Vydrov and Scuseria, 2006) lack a crystal's screening. Spin–orbit coupling and zero-point motion are left out. Allowing for those, in our tests CAM-B3LYP's gaps were 1 to 3 eV too wide in semiconductors and main-group oxides, and LC-ωPBE's 4 to 5, reaching 5 and 7 with partly filled d shells. CAM-B3LYP was within about 1 eV in alkali halides and alkaline-earth fluorides. The DFT code gives the levels and the moments. Our own scripts find the band edges, taking levels between the k-mesh's points from a like hybrid of shorter range."}, "notes": ["The DFT code calculated the crystal as relaxed in r²SCAN+rVV10, with no atom moved, in CAM-B3LYP, which has 19% exact exchange at short range and 65% at long range, with parameters fitted to molecules."], "values": {"band_gap_by_CAM-B3LYP_in_eV": 5.01}, "structure": {"cell": {"a": 12.725, "b": 8.096, "c": 12.822, "beta": 108.9}, "sites": [["Na", "4a", 0, 0.0763, 0], ["Na", "4a", 0.2184, 0.3052, 0.67], ["In", "4a", 0.0364, 0.4209, 0.3135], ["In", "4a", 0.3513, 0.0644, 0.0087], ["Ge", "4a", 0.2903, 0.226, 0.2551], ["Se", "4a", 0.0185, 0.2758, 0.4854], ["Se", "4a", 0.2103, 0.0038, 0.8112], ["Se", "4a", 0.213, 0.2578, 0.0636], ["Se", "4a", 0.25, 0.4603, 0.3461], ["Se", "4a", 0.4143, 0.2005, 0.6268], ["Se", "4a", 0.4847, 0.235, 0.2999]], "relaxed_in": "r²SCAN+rVV10", "starting_structure": "a measured one from the Crystallography Open Database"}, "notes_on_the_results": {"notes": ["Band gap (CAM-B3LYP): 5.01 eV, direct, at Γ. r²SCAN+rVV10's own gap is 1.82 eV, from a point near k = (0, 0.17, 0) to Γ, and its least direct gap is 1.83 eV. Here k is in the reciprocal axes of the conventional cell."]}, "run_times": {"this_calculation": ["CAM-B3LYP single point (22 atoms, 18 k-points): 4.6 min on 32 vCPUs (AMD EPYC).", "The DFT code, double-range-separated hybrid single point with band energies (22 atoms, 18 k-points, bands at 5 k-points): 2.9 min on 32 vCPUs (AMD EPYC).", "Together these used 4.0 vCPU-hours."]}}